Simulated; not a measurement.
{"formula": "MgGe2O5", "space_group": "C2/c", "property": "Seebeck coefficient against doping and temperature", "of": {"carriers": "holes"}, "method": {"name": "Boltzmann equation at a constant relaxation time, on r²SCAN's bands with spin–orbit coupling", "program": "The DFT code and BoltzTraP2 26.3.1", "known_error": "In our only tests with gaps over 1 eV in r²SCAN, on three oxides and TiCoSb, whose gaps reach 2.2 eV, it fell short of all 14 measured coefficients, typically by a third."}, "notes": ["BoltzTraP2 interpolated the bands from 238 k-points that symmetry leaves distinct, and misses further points near the edges by about 1 meV.", "Each mass is that of one parabolic band with as many holes and the same conductivity or Seebeck coefficient.", "The values without an axis are for grains of all orientations side by side. In so low a symmetry the axes are the conductivity's principal ones, which are found anew at each doping and temperature.", "While one sign of carrier conducts, the coefficient depends on how the relaxation time changes with energy, and not on its length. The second set of values has scattering in proportion to the density of states, which in doped crystals missed measurements by more, nearly always falling short, and sometimes had the wrong sign.", "Doping only moves the Fermi level in the static crystal's bands, which is crude at 10²¹ per cm³. Phonon drag and polarons are left out, and whether the crystal can be so doped or so heated isn't calculated.", "The remaining notes are on the crystal's structure and ground state.", "The gap in r²SCAN is typically 20 to 30% too narrow, by our tests."], "caution": "Some of these results are doubtful; see the notes after them.", "structure": {"cell": {"a": 6.306, "b": 8.529, "c": 6.874, "beta": 113.87}, "sites": [["Mg", "4e", 0, 0.3217, 0.25], ["Ge", "4a", 0, 0, 0], ["Ge", "4e", 0, 0.6817, 0.25], ["O", "4e", 0, 0.0837, 0.25], ["O", "8f", 0.1262, 0.2007, 0.6181], ["O", "8f", 0.1867, 0.4492, 0.9331]], "relaxed_in": "r²SCAN", "starting_structure": "a guess, made by putting other elements into another crystal's structure, and relaxing or resizing it with learned potentials"}, "values": {"net_doping_per_cm3": [1e+18, 1e+19, 1e+20, 1e+21], "seebeck_coefficient_microvolt_per_K": {"300 K": [699, 501, 306, 134], "600 K": [789, 590, 393, 202], "900 K": [826, 628, 430, 233]}, "seebeck_coefficient_with_scattering_by_density_of_states_microvolt_per_K": {"300 K": [637, 439, 244, 76], "600 K": [734, 536, 339, 156], "900 K": [790, 591, 394, 202]}, "seebeck_coefficient_by_axis_microvolt_per_K": {"best conducting": {"300 K": [686, 488, 293, 120], "600 K": [778, 580, 383, 194], "900 K": [824, 625, 427, 232]}, "second": {"300 K": [679, 481, 378, 190], "600 K": [831, 633, 434, 233], "900 K": [845, 646, 448, 246]}, "third": {"300 K": [774, 576, 285, 106], "600 K": [752, 554, 356, 162], "900 K": [791, 592, 394, 197]}}, "conductivity_over_relaxation_time_1e18_per_ohm_m_s": {"300 K": [0.009, 0.09, 0.88, 7.8], "600 K": [0.0069, 0.069, 0.69, 6.4], "900 K": [0.0056, 0.056, 0.56, 5.3]}, "conductivity_over_relaxation_time_by_axis_1e18_per_ohm_m_s": {"best conducting": {"300 K": [0.018, 0.18, 1.8, 15], "600 K": [0.013, 0.13, 1.3, 11], "900 K": [0.01, 0.1, 1.0, 9.4]}, "second": {"300 K": [0.0043, 0.043, 0.44, 5.4], "600 K": [0.0054, 0.054, 0.54, 5.6], "900 K": [0.005, 0.05, 0.5, 5.0]}, "third": {"300 K": [0.0042, 0.043, 0.42, 3.3], "600 K": [0.0026, 0.026, 0.26, 2.2], "900 K": [0.0018, 0.018, 0.18, 1.6]}}, "fermi_level_below_the_valence_band_top_eV": {"300 K": [-0.15, -0.09, -0.03, 0.05], "600 K": [-0.36, -0.24, -0.12, 0.01], "900 K": [-0.59, -0.41, -0.23, -0.04]}, "conductivity_mass_in_electron_masses": {"300 K": [3.1, 3.1, 3.2, 3.6], "600 K": [4.1, 4.1, 4.1, 4.4], "900 K": [5.0, 5.0, 5.0, 5.3]}, "seebeck_mass_in_electron_masses": {"300 K": [4.9, 4.9, 5.0, 5.2], "600 K": [4.9, 4.9, 4.9, 4.9], "900 K": [4.4, 4.4, 4.4, 4.2]}, "highest_power_factor_over_relaxation_time_1e10_W_per_m_K2_s": {"300 K": 14, "600 K": 26, "900 K": 29}, "doping_at_that_power_factor_per_cm3": {"300 K": 9e+20, "600 K": 1e+21, "900 K": 1e+21}, "seebeck_coefficient_at_that_power_factor_microvolt_per_K": {"300 K": 144, "600 K": 202, "900 K": 233}, "gap_of_these_bands_eV": 3.29}, "ground_state": {"method": "r²SCAN", "program": "dft", "energy_above_hull_meV_per_atom": 90, "magnetic_order": "none"}, "notes_on_the_results": {"notes": ["The bands have a gap of 3.29 eV, against a gap of 3.29 eV without spin–orbit coupling.", "Within 0.3 eV of their top, the valence bands have maxima at Γ (one valley) and at a point near k = (0.51, 0.01, −0.43) (2 valleys, 0.17 eV lower). Here k is in the reciprocal axes of the conventional cell. Valleys with a barrier of under 15 meV between them count as one.", "The highest power factor is sought among the dopings of 10¹⁷ to 10²¹ per cm³ that give the coefficient the carriers' own sign, and leave the Fermi level within 0.5 eV of the gap. At 600 and 900 K it is still rising at one of those limits.", "The remaining notes are on the crystal's structure and ground state.", "Another structure of this formula, one built by analogy in space group P-1, lies 56 meV per atom below the crystal."]}, "run_times": {"this_property": ["r²SCAN+SOC single point with band energies, 3 runs (16 atoms, 63 k-points): from 14 s (bands at 40 k-points) to 37 s (bands at 154 k-points) on 16 vCPUs (AMD EPYC), summing to 71 s.", "BoltzTraP2, band interpolation and Boltzmann transport (16 atoms, 7 bands, 238 irreducible k-points): 7 s on 4 vCPUs (AMD EPYC).", "BoltzTraP2, band interpolation and search for valleys (16 atoms, 7 bands, 238 irreducible k-points): 4 s on 4 vCPUs (AMD EPYC).", "Together these used 20 vCPU-minutes."]}}